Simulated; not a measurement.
{"formula": "AuGe5Se4", "space_group": "I4/mmm", "property": "orbital make-up of the electronic states", "method": {"name": "r²SCAN, with Löwdin's projections of the states", "program": "our DFT code", "known_error": "In our tests on 61 crystals, our DFT code and VASP agreed within 0.05 eV on a centre and 1 point on a share nine times in ten, but another choice of orbitals often changes a share by 10 to 60% of itself, and typically moves a centre by 0.1 eV, or by 0.3 for an early metal's d and 0.7 for a metal's p."}, "notes": ["Our DFT code projects the states on free atoms' orbitals, made orthogonal by Löwdin's method, and our own script averages over energy, so counts and shares are approximate.", "A shell's centre is the mean energy of the middle 80% of its filled states, over all its element's atoms, and its marks are the means around their 10% and 90% points. Its count includes its share of the bonds, so a formally empty shell has one too.", "Energies are from the Fermi level, and states are counted down to −12 eV, or −17 for Ge 4s, Ge 4p and Se 4p. A shell may have gaps between its marks, so its centre is a mean and needn't be a level. Weight in a distant band can pull a mark far out, and the centre too.", "Densities of states are of both spins, and are converged to about 5%, except beside narrow peaks and in dips. Those at the Fermi level are averaged over about 0.1 eV, so beside a steep edge they take in its tail.", "The rest of the states lies in shells that aren't named, such as most elements' outer s, or in no orbital, as between the atoms. Most metals' empty p shells aren't projected on, so their neighbours' counts and shares take in part of that weight.", "These states are calculated without spin–orbit coupling, which would split Au 5d and Se 4p."], "values": {"filled_shells": {"Au 5d": {"electrons_per_atom": 9.6, "centre_eV": -4.93, "lower_mark_eV": -6.1, "upper_mark_eV": -3.6}, "Ge 4s": {"electrons_per_atom": 1.8, "centre_eV": -7.66, "lower_mark_eV": -10.9, "upper_mark_eV": -1.6}, "Ge 4p": {"electrons_per_atom": 2.1, "centre_eV": null, "lower_mark_eV": null, "upper_mark_eV": -1.1}, "Se 4p": {"electrons_per_atom": 4.3, "centre_eV": -3.79, "lower_mark_eV": -8.0, "upper_mark_eV": -1.4}}, "states_at_the_fermi_level_per_eV_per_atom": 0.2, "mean_states_per_eV_per_atom_in_ranges_from_the_fermi_level": {"−1.5 to 0 eV": 0.32, "−0.3 to 0 eV": 0.19, "0 to 0.3 eV": 0.21, "0 to 1.5 eV": 0.37}, "shares_at_the_fermi_level_percent": {"Ge 4p": 63, "Se 4p": 15, "Ge 4s": 8, "Au 5d": 4, "the rest": 10}, "states_at_the_fermi_level_per_eV_per_atom_of_its_element": {"Au 5d": 0.075, "Ge 4s": 0.033, "Ge 4p": 0.25, "Se 4p": 0.078}}, "structure": {"cell": {"a": 3.918, "c": 27.746}, "sites": [["Au", "2a", 0, 0, 0], ["Ge", "2b", 0, 0, 0.5], ["Ge", "4e", 0, 0, 0.0956], ["Ge", "4e", 0, 0, 0.2999], ["Se", "4e", 0, 0, 0.1989], ["Se", "4e", 0, 0, 0.3982]], "relaxed_in": "r²SCAN", "starting_structure": "a calculated one from the Alexandria database"}, "ground_state": {"method": "r²SCAN", "program": "our DFT code", "energy_above_hull_meV_per_atom": 125, "magnetic_order": "none"}, "notes_on_the_results": {"notes": ["Part of Ge 4p lies far down, among the s bands, which pull its lower mark down to −11.6 eV, and can pull its centre too, which comes out at −4.38 eV, so neither is given as a value.", "Within 1.5 eV of the Fermi level the density of states, per eV and atom and averaged over about 0.1 eV, is highest (0.50) at +1.20 eV. Within 1.5 eV of the Fermi level it is lowest (0.18) at −0.25 eV."]}, "run_times": {"this_property": ["Our DFT code, r²SCAN single point with density of states (10 atoms, 9×9×9 k-mesh, 17×17×17 k-mesh for the density of states): 33 s on 16 vCPUs (AMD EPYC)."]}}